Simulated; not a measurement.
{"molecule": "V(OiPr)3", "what": "The cross section and rate for the ionisation of triisopropoxovanadium by electrons, with its polarisability, in the gas", "formula": "C9H21O3V", "ligands": {"OiPr": "isopropoxo"}, "about": "Each species is calculated as one molecule in vacuum, in its lowest form found. Molecules are chosen to fill series, and some have never been made.", "series": ["The ions of M(OiPr)3, in the gas", "The ions of VX3, in the gas", "The ions of V(OiPr)ₙ, in the gas"], "method": {"structure": "The lowest form found of the neutral, a triplet, from starts that the learned potential OrbMol-v2 proposed. It was relaxed in ωB97X-D3(BJ), in PySCF.", "cross_section": "The binary-encounter-Bethe (BEB) model of Kim and Rudd (Phys. Rev. A 50, 3954), a formula with no fitted constant, on the binding and kinetic energies of Hartree–Fock orbitals from PySCF 2.15.1. Those are in def2-TZVP. The level with the largest share (28%) of the orbital that ωB97X-D3(BJ)'s ion lacks is moved to ωB97M-V's vertical ionisation energy, as is any that lies above that, and the others keep Hartree–Fock's energies, which are often too deep. The rates depend strongly on those levels, so they're rougher than the peak. It's the total over all the ions that a collision gives, but leaves out excitation followed by autoionisation. Orbitals of like energies are listed together. Atoms beyond Ne have that basis uncontracted, and SBKJC core potentials, after Huo and Kim (Chem. Phys. Lett. 319, 576). Ionisation from those cores is left out.", "on_G₀W₀'s_levels": "The same sum, on ωB97X-D3(BJ)'s orbitals in that basis, with their binding energies from PySCF's G₀W₀ (density-fitted, by analytic continuation), and with no level moved. Each estimates a band of the photoelectron spectrum, without spin–orbit coupling, though beyond about 20 eV a real band often breaks up into satellites. Levels that DFT puts deeper than 40 eV only keep DFT's energies, and are marked so. A level's make-up is Löwdin's, in the free atoms' orbitals. Each spin has levels of its own, which only roughly stand for the ion's multiplets.", "dipole_and_polarisability": "ωB97M-V without its VV10 term, in PySCF, with all electrons in x2c-TZVPPall and diffuse functions. The polarisability is the electronic part alone, from the dipole in small static fields."}, "checks_against_measurements": ["On 1 measured peak cross section of a transition metal's compound, BEB on Hartree–Fock's levels is off by 0.30 Å² (2.0%), but that is too few to judge. BEB on G₀W₀'s levels is off by 9.7%.", "The rates, and the cross sections away from the peak, aren't checked.", "On 23 measured first photoelectron bands of transition metals' compounds (mostly closed shells), G₀W₀ is off by a mean of 0.25 eV (2.6%) and at most 0.7 eV, which passes the limit of 5% that was set beforehand. Their deeper levels aren't checked.", "On 16 measured polarisabilities (of hydrides, halides, three metallocenes and OsO4), ωB97M-V is off by a mean of 0.31 Å³ (3.6%), which passes the limit of 6% that was set beforehand, as do its trends. It had no case like this one, so this counts as unchecked."], "vertical_ionisation_energy_eV": {"ωB97M-V": 7.31, "PBE0-D3(BJ)": 7.06, "r²SCAN-D4": 6.57, "B2GP-PLYP-D3(BJ)": 6.66}, "Hartree–Fock_orbitals_[binding_eV,kinetic_eV,electrons]": [[10.8, 61.7, 1], [11.0, 55.1, 1], [11.1, 66.4, 1, "moved to the ionisation energy"], [11.5, 53.4, 4], [11.9, 48.4, 4], [12.0, 49.6, 1], [13.0, 81.4, 1], [13.1, 68.6, 1], [13.6, 35.4, 6], [13.8, 35.6, 3], [14.1, 37.3, 2], [14.4, 51.0, 1], [14.5, 40.8, 2], [14.6, 34.1, 3], [14.7, 28.6, 5], [14.9, 60.2, 1], [15.1, 47.2, 1], [16.1, 35.2, 5], [16.2, 39.3, 1], [16.7, 37.7, 5], [17.0, 37.7, 1], [17.4, 31.9, 2], [17.5, 35.3, 1], [17.9, 36.6, 1], [17.9, 42.4, 2], [21.3, 40.9, 4], [21.7, 42.1, 2], [25.4, 35.1, 6], [27.9, 41.5, 6], [35.4, 69.6, 6], [52.6, 74.7, 1], [54.8, 73.5, 2], [58.8, 74.7, 2], [60.3, 75.3, 1], [87.1, 41.0, 1], [91.5, 41.2, 1], [305.7, 436.0, 18], [558.3, 794.4, 6]], "BEB_cross_section_Å²": {"8 eV": 0.0555, "10 eV": 0.224, "12 eV": 0.532, "15 eV": 2.45, "20 eV": 8.66, "30 eV": 18.7, "50 eV": 27.8, "70 eV": 30.4, "100 eV": 30.3, "200 eV": 25.0, "500 eV": 15.0, "1000 eV": 9.22}, "its_peak": {"eV": 83, "Å²": 30.7}, "BEB_rate_coefficient_for_Maxwellian_electrons_m³_per_s": {"kT = 2 eV": {"value": 5e-16, "with_the_methods'_highest_and_lowest_ionisation_energies": [5e-16, 6.5e-16]}, "kT = 3 eV": {"value": 4.2e-15, "with_the_methods'_highest_and_lowest_ionisation_energies": [4.2e-15, 4.7e-15]}, "kT = 5 eV": {"value": 3.1e-14, "with_the_methods'_highest_and_lowest_ionisation_energies": [3.1e-14, 3.2e-14]}, "kT = 10 eV": {"value": 1.8e-13, "with_the_methods'_highest_and_lowest_ionisation_energies": [1.8e-13, 1.9e-13]}}, "on_G₀W₀'s_levels": {"G₀W₀_levels_[binding_eV,kinetic_eV,electrons,make-up]": [[7.6, 118.2, 1, "58% V 3d, 31% O 2p"], [8.1, 108.4, 1, "76% V 3d"], [9.5, 60.5, 2, "72% O 2p"], [10.1, 56.3, 3, "63% O 2p"], [10.4, 65.1, 1, "45% O 2p, 25% C 2p"], [10.6, 54.1, 5, "48% O 2p, 24% C 2p"], [10.8, 55.8, 1, "43% O 2p, 33% C 2p"], [12.6, 36.1, 6, "50% C 2p, 32% H 1s"], [12.9, 35.1, 4, "50% C 2p, 33% H 1s"], [13.1, 37.0, 2, "42% C 2p, 33% H 1s"], [13.4, 41.5, 4, "46% C 2p, 24% O 2p"], [13.8, 29.0, 6, "58% C 2p, 36% H 1s"], [13.8, 36.0, 2, "50% C 2p, 29% H 1s"], [14.7, 34.2, 6, "60% C 2p"], [15.2, 37.7, 4, "54% C 2p"], [15.6, 34.8, 2, "58% C 2p"], [16.0, 33.4, 4, "52% C 2p"], [16.4, 38.1, 2, "46% C 2p, 26% O 2p"], [19.0, 42.2, 4, "27% H 1s, 26% C 2s"], [19.4, 43.1, 2, "26% C 2s, 26% H 1s"], [22.4, 35.9, 6, "48% C 2s, 33% H 1s"], [24.2, 43.5, 6, "50% C 2s, 22% H 1s"], [29.7, 69.1, 5, "61% O 2s"], [30.2, 69.6, 1, "61% O 2s"], [46.5, 74.1, 1, "100% V 3p", "DFT's"], [47.9, 72.9, 2, "97% V 3p", "DFT's"], [49.7, 74.0, 3, "98% V 3p", "DFT's"], [75.0, 40.6, 1, "98% V 3s", "DFT's"], [77.2, 40.8, 1, "98% V 3s", "DFT's"], [279.8, 435.5, 18, "99% C 1s", "DFT's"], [522.3, 793.8, 6, "100% O 1s", "DFT's"]], "BEB_cross_section_Å²": {"8 eV": 0.0193, "10 eV": 0.253, "12 eV": 1.29, "15 eV": 4.49, "20 eV": 12.3, "30 eV": 23.8, "50 eV": 33.5, "70 eV": 35.9, "100 eV": 35.4, "200 eV": 28.7, "500 eV": 17.1, "1000 eV": 10.5}, "its_peak": {"eV": 78, "Å²": 36.1}, "BEB_rate_coefficient_for_Maxwellian_electrons_m³_per_s": {"kT = 2 eV": 8.2e-16, "kT = 3 eV": 6.6e-15, "kT = 5 eV": 4.4e-14, "kT = 10 eV": 2.4e-13}, "agreement": "Its first level, at 7.57 eV, is 4% above ωB97M-V's vertical ionisation energy. Its peak is 18% above that on Hartree–Fock's levels, and its rate at kT = 3 eV is 57% above theirs."}, "in_ωB97M-V": {"dipole_moment_D": 2.16, "mean_polarisability_Å³": 24.1}, "atoms_in_ωB97X-D3(BJ)_Å": "V 0.000 0.000 0.000; C -0.848 1.116 -2.980; C 0.648 1.095 -2.676; C 1.227 2.497 -2.512; O 0.908 0.336 -1.512; H -1.056 1.657 -3.917; H -1.236 0.090 -3.077; H -1.400 1.620 -2.168; H 1.169 0.593 -3.514; H 2.301 2.442 -2.278; H 0.724 3.021 -1.682; H 1.097 3.091 -3.431; C -3.596 -1.630 0.744; C -2.354 -2.104 -0.004; C -2.625 -2.369 -1.482; O -1.338 -1.138 0.128; H -3.969 -0.693 0.298; H -4.398 -2.383 0.694; H -3.359 -1.441 1.802; H -1.986 -3.036 0.466; H -3.004 -1.454 -1.967; H -3.375 -3.165 -1.607; H -1.700 -2.676 -1.993; C -1.600 2.645 0.931; C -0.547 2.144 1.919; C -1.182 1.526 3.162; O 0.310 1.201 1.306; H -2.248 1.811 0.607; H -2.243 3.413 1.389; H -1.120 3.083 0.042; H 0.080 3.002 2.228; H -1.816 0.671 2.874; H -1.805 2.259 3.699; H -0.402 1.161 3.847", "run_times": ["ωB97X-D3(BJ) relaxations of a neutral species, with its vibrations, and its single points in four functionals and with spin–orbit coupling, and its ions at that structure, its Hartree–Fock orbitals and its dipole in small fields, in PySCF (34 atoms): 9,826 s on 16 vCPUs (AMD EPYC).", "ωB97X-D3(BJ) single points of a neutral and its cation, with the neutral's Hartree–Fock orbitals and G0W0 levels, in PySCF (34 atoms): 1,504 s on 16 vCPUs (Intel Xeon)."]}